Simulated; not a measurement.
{"material": "amorphous As₁₇Ge₁₄Se₆₉", "family": "selector and phase-change alloys", "design": {"base": "Se", "second": "As", "second_percent": 17, "third": "Ge", "third_percent": 14, "fourth": null, "fourth_percent": 0}, "nominal_atomic_percent": {"As": 17.0, "Ge": 14.0, "Se": 69.0}, "method": "A learned potential (a NEP) cooled 6 melts of about 100 atoms (starting temperature 1200 K) at 0.7 K/ps, under 0.3 GPa, and another, PET-MAD, annealed them. r²SCAN+rVV10 then relaxed each glass's atoms and volume at 0 K. The melts were cooled under a load, which was chosen to bring six trial glasses near their measured densities. So fast a quench leaves more disorder than a real glass has, and the composition may really crystallise or unmix. VASP then calculated the cells in r²SCAN+rVV10 at one k-point, without spin. A cell counts as relaxed if no force is over 0.15 eV/Å. A learned potential proposes how the ions follow a strain or a field, and directions in which it slides are pinned. That can leave one cell's modulus a fifth too high. The moduli are Voigt's averages, an upper bound. Neighbours are counted within 0.4 Å of the sum of their covalent radii but not across four-membered rings, and their means are over the atoms. The mean bond length averages each kind of bond's median. The formation energy is from the elements' crystals and molecules, whose runs had their own cutoff and k-meshes, with no correction. The electrons' responses are plain r²SCAN's. The spectrum is of independent electrons on a finer mesh, with the empty bands raised by HSE06's shift. Tauc's line is fitted where α is 100,000 to 400,000 per cm. The index is at 1550 nm, from that spectrum alone. The index leaves out the defects' absorption, below the Tauc gap or under 0.25 eV in r²SCAN. A nearly gapless cell's index can be a fifth from the others'.", "check_against_measurements": {"summary": "Against measurements on chalcogenide films and glasses, this method's mean error, and its root-mean-square error in a change, were: density 3% low and 4% (32 cases, and 1 with no value); Young's modulus 14% low and 20% (32 cases); index 7% high and 11% (18 cases); dielectric constant κ 4% high and 24% (8 cases, and 2 with no value); Tauc gap 22% low and 29% (27 cases). Over amorphous materials of all sorts, they were 1% high and 2% for 50 bond lengths, and 1% high and 13% for 53 coordination numbers. Between like materials the Tauc gap did no better than predicting no change. There were too few cases to judge dielectric constant κ. No formation energy or thermal conductivity was compared.", "properties": {"density": {"bar": "met", "least_change_taken_as_resolved": "10%"}, "Young's modulus": {"bar": "missed, with an error in a change of 20%, against a bar of 13% and 44% for predicting no change", "least_change_taken_as_resolved": "22%"}, "refractive index": {"bar": "missed, with an error in a change of 11%, against a bar of 3.5% and 22% for predicting no change", "least_change_taken_as_resolved": "13%"}, "mean bond length": {"bar": "missed, with an error in a change of 2.7% among films, against a bar of 2% and 22% for predicting no change", "least_change_taken_as_resolved": "4%"}, "mean coordination number": {"bar": "missed, with an error in a change of 13% (15% among films), against a bar of 10% and 69% for predicting no change", "least_change_taken_as_resolved": "17%"}}, "failed": {"Tauc gap, between like materials": "an error in a change of 29%, against a bar of 9% and 24% for predicting no change"}}, "remarks": ["Tauc's line is fitted to the cells' mean r²SCAN spectrum of independent electrons, raised by that much, where α is 100,000 to 400,000 cm⁻¹."], "density_g_per_cm3": {"mean": 4.254, "standard_error": 0.019, "cells": 6}, "youngs_modulus_gpa": {"mean": 13.638, "standard_error": 0.635, "cells": 6}, "refractive_index": {"mean": 2.58, "standard_error": 0.015, "cells": 4}, "static_dielectric_constant": {"mean": 8.55, "standard_error": 0.224, "cells": 3}, "tauc_gap_ev": {"mean": 1.739, "standard_error": 0.035, "cells": 4}, "mean_coordination": {"mean": 2.45, "standard_error": 0.006, "cells": 6}, "mean_bond_length_angstrom": {"mean": 2.397, "standard_error": 0.001, "cells": 6}, "formation_energy_ev_per_atom": {"mean": -0.099, "standard_error": 0.003, "cells": 6}, "reuss_lower_bound_on_youngs_modulus_gpa": 12.157, "neighbours": {"As": {"As": {"number": 0.039, "median_distance_angstrom": 2.53}, "Ge": {"number": 0.039, "median_distance_angstrom": 2.48}, "Se": {"number": 2.922, "median_distance_angstrom": 2.428}}, "Ge": {"As": {"number": 0.048, "median_distance_angstrom": 2.48}, "Se": {"number": 3.952, "median_distance_angstrom": 2.381}}, "Se": {"As": {"number": 0.72, "median_distance_angstrom": 2.428}, "Ge": {"number": 0.802, "median_distance_angstrom": 2.381}, "Se": {"number": 0.478, "median_distance_angstrom": 2.347}}}, "spectrum": {"note": "Near and below the gap it includes the defect states that so fast a quench leaves.", "photon_energy_ev": [0.7, 1.2, 1.7, 2.2, 2.7, 3.2, 3.7, 4.2, 4.7], "epsilon_2": [2.369, 0.255, 0.167, 1.198, 3.656, 5.789, 7.146, 7.375, 7.64]}, "notes_on_the_results": {"remarks": ["Cell 4 gave no response to a field. Its gap in r²SCAN is under 0.25 eV, which is too narrow for a finite field.", "HSE06's highest filled and lowest empty levels at Γ, which may be a defect's, lie 1.97, 1.90, 1.66, 0.15 eV apart in the cells. It puts the six levels on each side of the gap 0.55 eV further apart, on average, than r²SCAN does.", "The cells' own indices are 2.594, 2.547, 2.614, 2.565, and those cells' mean density is 4.260 g/cm³."]}, "run_times": ["melt and quench on a learned NEP in LAMMPS, and an anneal on PET-MAD-S 1.6, 6 runs (97 to 103 atoms): 1,070 to 1,541 s each on 4 vCPUs (AMD EPYC).", "r²SCAN+rVV10 relaxation in VASP, 6 runs (97 to 103 atoms): 416 to 2,068 s each on 16 vCPUs (AMD EPYC, Intel Xeon).", "r²SCAN response to a field in VASP, 3 runs (97 to 103 atoms): 1,708 to 2,822 s each on 16 vCPUs (AMD EPYC).", "r²SCAN+rVV10 force constants in VASP, 3 runs (97 to 103 atoms): 502 to 873 s each on 16 vCPUs (AMD EPYC).", "r²SCAN+rVV10 elastic constants in VASP, 6 runs (97 to 103 atoms): 835 to 1,586 s each on 16 vCPUs (AMD EPYC, Intel Xeon).", "HSE06 levels in VASP, 4 runs (97 to 103 atoms): 179 to 1,225 s each on 16 vCPUs (AMD EPYC, Intel Xeon).", "r²SCAN optical spectrum in VASP, 4 runs (97 to 103 atoms): 595 to 835 s each on 16 vCPUs (AMD EPYC).", "r²SCAN response to a field in VASP, with no result: 288 s on 16 vCPUs (AMD EPYC)."]}